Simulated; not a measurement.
{"formula": "Sr2Pd4Ga3Si", "space_group": "P-4m2", "property": "plasma frequency and Fermi velocity", "method": {"name": "r²SCAN", "program": "The DFT code and BoltzTraP2 26.3.1", "known_error": "In our tests on 28 metals, its plasma frequencies missed the measured ones by 13% in the median and were mostly too high, most of all in the magnets Fe and FeSn, at 1.7 and 2.6 times the measured."}, "notes": ["BoltzTraP2 interpolated the bands from 270 irreducible k-points. The sums over the Fermi surface are at 300 K, without spin–orbit coupling. The plasma frequency is Drude's, unscreened. All electrons are taken to have one mean free path λ, which isn't calculated. Correlations that make electrons heavier are left out."], "structure": {"cell": {"a": 4.433, "c": 9.973}, "sites": [["Sr", "2g", 0, 0.5, 0.2498], ["Pd", "1a", 0, 0, 0], ["Pd", "1b", 0.5, 0.5, 0], ["Pd", "2g", 0, 0.5, 0.6198], ["Ga", "1c", 0.5, 0.5, 0.5], ["Ga", "2g", 0, 0.5, 0.8775], ["Si", "1d", 0, 0, 0.5]], "relaxed_in": "r²SCAN", "starting_structure": "a calculated one from the Alexandria database"}, "values": {"plasma_frequency_eV": 4.53, "rms_fermi_velocity_1e5_m_per_s": 5.82, "resistivity_times_mean_free_path_1e-16_ohm_m2": 14.7, "lowest_plasma_frequency_eV": 3.09, "highest_plasma_frequency_eV": 5.11, "resistivity_times_mean_free_path_along_best_axis_1e-16_ohm_m2": 11.7, "resistivity_times_mean_free_path_along_worst_axis_1e-16_ohm_m2": 30.2}, "ground_state": {"method": "r²SCAN", "program": "dft", "energy_above_hull_meV_per_atom": 38, "magnetic_order": "none"}, "notes_on_the_results": {"notes": ["The plasma frequency is 5.11 eV in the ab plane and 3.09 along c, with a root mean square of 4.53. On their own k-mesh, these sums have 0.45 states per eV and atom at the Fermi level.", "The resistivity times λ is 11.7 × 10⁻¹⁶ Ω m² in the ab plane and 30.2 along c, with a harmonic mean of 14.7."]}, "run_times": {"this_property": ["r²SCAN single point with band energies (10 atoms, 256 k-points, bands at 50 k-points): 28 s on 4 vCPUs (AMD EPYC).", "r²SCAN single point with band energies, 4 runs (10 atoms, 256 k-points): from 13 s (bands at 115 k-points) to 36 s (bands at 320 k-points) on 16 vCPUs (AMD EPYC), summing to 95 s.", "BoltzTraP2, band interpolation and Boltzmann transport, 3 runs (10 atoms): from 4 s (8 bands, 50 irreducible k-points) to 6 s (10 bands, 115 irreducible k-points) on 4 vCPUs (AMD EPYC), summing to 15 s.", "Together these used 28 vCPU-minutes."]}}